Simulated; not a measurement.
{"formula": "Y4CON2", "space_group": "I4/mmm", "property": "surface energy and work function", "of": {"face": "(1 0 0)", "termination": "Y4CON2, with Y4CON2 at 2.46 Å beneath it as cut"}, "method": {"name": "r²SCAN on a slab", "program": "dft", "known_error": "In our r²SCAN tests, work functions were 0.2 eV too low on average and up to 0.7 (37 faces of 16 crystals), and five elements' mean surface energies within 21% of measurement; compounds' are untested."}, "notes": ["The surface stress is rough: in our test on one face of a metal, it went from 0.8 to 1.9 N/m with the mesh and the thickness.", "The cut breaks 8.2 Y–N (2.46 Å), 4.1 Y–C (2.46 Å) and 4.1 Y–O (2.46 Å) bonds per nm², for the two new faces together.", "The slab is bare and stoichiometric. A learned potential (PET-OMat) chose its cut and starting positions, from which r²SCAN relaxed it. A reconstruction may have been missed, and no other thickness was tried."], "caution": "The crystal's structure or ground state is in some doubt; see the notes after the results.", "values": {"surface_energy_J_per_m2": 1.1, "work_function_eV": 2.69, "tensile_surface_stress_averaged_over_directions_N_per_m": 2.5, "outer_atoms_move_out_from_slab_middle_A": {"Y": {"least": -0.08, "greatest": 0.03}, "N": -0.1, "O": -0.12, "C": -0.08}}, "structure": {"cell": {"a": 4.918, "c": 9.883}, "sites": [["Y", "4c", 0, 0.5, 0], ["Y", "4e", 0, 0, 0.2465], ["C", "2a", 0, 0, 0], ["O", "2b", 0, 0, 0.5], ["N", "4d", 0, 0.5, 0.25]], "relaxed_in": "r²SCAN", "starting_structure": "a calculated one from the Alexandria database", "slab": {"atoms": 40, "thickness_A": 12.3, "surface_cell": {"a": 4.92, "b": 9.88, "gamma": 90.0}}}, "ground_state": {"method": "r²SCAN", "program": "dft", "energy_above_hull_meV_per_atom": 0, "magnetic_order": "none"}, "notes_on_the_results": {"notes": ["The slab has a gap of 0.18 eV, at whose middle the Fermi level is taken.", "The remaining notes are on the crystal's structure and ground state.", "The ground state's bands, in r²SCAN, touch or overlap only slightly, and that functional can close a real gap."]}, "run_times": {"this_property": ["The learned potential PET-OMat, first guess at the structure, which DFT may not use (8 atoms): 9 s on 4 vCPUs (AMD EPYC).", "The learned potential PET-OMat, screening and relaxations of candidate slabs, 3 runs (at most 112 atoms): from 28 s (1 face) to 2.6 min (12 faces) on 16 vCPUs, summing to 3.8 min.", "r²SCAN relaxation in a fixed cell, 4 runs (cell with vacuum): from 26 s (24 atoms, 64 k-points, 5 steps) to 99 s (48 atoms, 32 k-points, 6 steps) on 16 vCPUs (Intel Xeon), summing to 3.8 min.", "r²SCAN single point, 6 runs: from 19 s (24 atoms, 121 k-points, cell with vacuum) to 71 s (8 atoms, 1,782 k-points) on 16 vCPUs, summing to 4.0 min.", "r²SCAN single point, 2 runs (8 atoms): 68 s (1,815 k-points) and 82 s (1,694 k-points) on 4 vCPUs (Intel Xeon).", "r²SCAN single point with band energies, 2 runs (bands at 18 k-points, cell with vacuum): 58 s (48 atoms, 55 k-points) and 1.8 min (40 atoms, 66 k-points) on 16 vCPUs (Intel Xeon).", "Together these used 4.0 vCPU-hours.", "These runs were for 4 cuts of its faces together."]}}